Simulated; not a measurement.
{"formula": "NbRh3Ga2", "space_group": "P4/mmm", "property": "orbital make-up of the electronic states", "method": {"name": "r²SCAN, with Löwdin's projections of the states", "program": "our DFT code", "known_error": "In our tests on 61 crystals, our DFT code and VASP agreed within 0.05 eV on a centre and 1 point on a share nine times in ten, but another choice of orbitals often changes a share by 10 to 60% of itself, and typically moves a centre by 0.1 eV, or by 0.3 for an early metal's d and 0.7 for a metal's p."}, "notes": ["Our DFT code projects the states on free atoms' orbitals, made orthogonal by Löwdin's method, and our own script averages over energy, so counts and shares are approximate.", "A shell's centre is the mean energy of the middle 80% of its filled states, over all its element's atoms, and its marks are the means around their 10% and 90% points. Its count includes its share of the bonds, so a formally empty shell has one too.", "Energies are from the Fermi level, and states are counted down to −12 eV, or −17 for Nb 4d, Ga 4s and Ga 4p. A shell may have gaps between its marks, so its centre is a mean and needn't be a level. Weight in a distant band can pull a mark far out, and the centre too.", "Densities of states are of both spins, and are converged to about 5%, except beside narrow peaks and in dips. Those at the Fermi level are averaged over about 0.1 eV, so beside a steep edge they take in its tail.", "The rest of the states lies in shells that aren't named, such as most elements' outer s, or in no orbital, as between the atoms. Most metals' empty p shells aren't projected on, so their neighbours' counts and shares take in part of that weight."], "structure": {"cell": {"a": 2.909, "c": 10.072}, "sites": [["Nb", "1a", 0, 0, 0], ["Rh", "1d", 0.5, 0.5, 0.5], ["Rh", "2h", 0.5, 0.5, 0.1905], ["Ga", "2g", 0, 0, 0.3423]], "relaxed_in": "r²SCAN", "starting_structure": "a calculated one from the Alexandria database"}, "values": {"filled_shells": {"Nb 4d": {"electrons_per_atom": 4.0, "centre_eV": -2.41, "lower_mark_eV": -4.6, "upper_mark_eV": -0.4}, "Rh 4d": {"electrons_per_atom": 8.3, "centre_eV": -2.92, "lower_mark_eV": -5.1, "upper_mark_eV": -1.2}, "Ga 4s": {"electrons_per_atom": 1.0, "centre_eV": -7.88, "lower_mark_eV": -10.1, "upper_mark_eV": -3.7}, "Ga 4p": {"electrons_per_atom": 2.1, "centre_eV": -4.46, "lower_mark_eV": -8.4, "upper_mark_eV": -1.3}}, "states_at_the_fermi_level_per_eV_per_atom": 0.32, "mean_states_per_eV_per_atom_in_ranges_from_the_fermi_level": {"−1.5 to 0 eV": 0.68, "−0.3 to 0 eV": 0.38, "0 to 0.3 eV": 0.3, "0 to 1.5 eV": 0.49}, "shares_at_the_fermi_level_percent": {"Rh 4d": 45, "Nb 4d": 40, "Ga 4p": 9, "Ga 4s": 1, "the rest": 5}, "states_at_the_fermi_level_per_eV_per_atom_of_its_element": {"Nb 4d": 0.77, "Rh 4d": 0.29, "Ga 4s": 0.011, "Ga 4p": 0.083}}, "ground_state": {"method": "r²SCAN", "program": "our DFT code", "energy_above_hull_meV_per_atom": 13, "magnetic_order": "none"}, "notes_on_the_results": {"notes": ["Within 1.5 eV of the Fermi level the density of states, per eV and atom and averaged over about 0.1 eV, is highest (1.15) at −1.40 eV. Within 1.5 eV of the Fermi level it is lowest (0.28) at +0.45 eV."]}, "run_times": {"this_property": ["Our DFT code, r²SCAN single point with density of states (6 atoms, 576 k-points, 3,703-point k-mesh for the density of states): 36 s on 4 vCPUs (AMD EPYC)."]}}